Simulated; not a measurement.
{"formula": "La6GeS5", "space_group": "C2/m", "property": "Bader charges", "method": {"name": "r²SCAN+rVV10, with Bader's analysis of the density", "program": "our DFT code", "known_error": "In our tests on over 100 crystals, our DFT code's and VASP's mean charges of an element differed by 0.01 e in the median, and by about 0.3 e at most, in perchlorates, where our DFT code's match a calculation with all the electrons."}, "notes": ["A Bader charge is not an oxidation state: in a salt it's usually smaller, and in an alloy it also counts how the atoms share the space.", "Our own script averages the atoms' charges, and gives any maximum of the density on a bond between two like atoms of a non-metal or metalloid to those atoms.", "Electrons between the atoms, as in an electride, count as an atom's unless the density has a maximum there."], "values": {"mean_charges_e": {"La": 1.59, "Ge": -1.91, "S": -1.53}, "mean_basin_volumes_Å3": {"La": 22.8, "Ge": 34.2, "S": 28.7}}, "structure": {"cell": {"a": 7.272, "b": 12.598, "c": 7.282, "beta": 109.45}, "sites": [["La", "4i", 0.2514, 0, 0.7498], ["La", "8j", 0.2492, 0.3328, 0.7493], ["Ge", "2a", 0, 0, 0], ["S", "2d", 0, 0.5, 0.5], ["S", "4g", 0, 0.333, 0], ["S", "4h", 0, 0.1652, 0.5]], "relaxed_in": "r²SCAN+rVV10", "starting_structure": "a calculated one from the Alexandria database"}, "ground_state": {"method": "r²SCAN+rVV10", "program": "our DFT code", "energy_above_hull_meV_per_atom": 4, "magnetic_order": "none"}, "run_times": {"this_property": ["Our DFT code, r²SCAN+rVV10 single point with Bader charges (12 atoms, 288 k-points): 23 s on 16 vCPUs (AMD EPYC)."]}}